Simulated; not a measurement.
{"formula": "AgAl11O17", "space_group": "Cmcm", "property": "effective masses", "method": {"name": "r²SCAN without spin–orbit coupling or phonons, as the bare bands' conductivity masses, averaged over each edge's carriers at 300 K", "program": "The DFT code and BoltzTraP2 26.3.1", "known_error": "We have no test on bands as narrow as its holes', whose masses depend strongly on the functional, and whose real carriers often hop as small polarons, while in our tests the electrons' masses of 12 semiconductors were 8% off HSE06's."}, "notes": ["A carrier's mass is the harmonic mean over directions.", "The distance to the next band is the least at one k-point, among the states within 0.1 eV of the edge.", "Values are capped at 50 mₑ. A heavier mass is only rough, and the interpolation's noise can make it far too light.", "Coordinates of k are in the reciprocal axes of the conventional cell.", "The remaining notes are on the crystal's structure and ground state.", "r²SCAN puts Cu's and Ag's filled d levels too high, so such a compound's gap is typically 0.8 to 1.5 eV too narrow, and can close."], "caution": "Some of these results are doubtful; see the notes after them.", "structure": {"cell": {"a": 5.593, "b": 9.699, "c": 22.574}, "sites": [["Ag", "4c", 0, 0.2796, 0.25], ["Al", "4a", 0, 0, 0], ["Al", "8f", 0, 0.1674, 0.1061], ["Al", "8f", 0, 0.3332, 0.6756], ["Al", "8f", 0, 0.3331, 0.5248], ["Al", "16h", 0.2485, 0.4167, 0.1072], ["O", "4c", 0, 0.675, 0.25], ["O", "8f", 0, 0.0007, 0.1413], ["O", "8f", 0, 0.1572, 0.5502], ["O", "8f", 0, 0.3335, 0.0554], ["O", "8f", 0, 0.4987, 0.1451], ["O", "16h", 0.2352, 0.0792, 0.0496], ["O", "16h", 0.244, 0.2514, 0.1461]], "relaxed_in": "r²SCAN", "starting_structure": "a calculated one from the Materials Project"}, "values": {"electron_mass_mₑ": 0.74, "electron_masses_by_direction_mₑ": {"along a": 0.63, "along b": 0.8, "along c": 0.83}, "electron_density_of_states_mass_mₑ": 0.72, "effective_density_of_conduction_states_at_300_K_per_cm3": 1.5e+19, "conduction_bottom_at": "Γ", "distance_to_the_next_conduction_band_eV": 0.0, "hole_mass_mₑ": 11, "hole_masses_by_direction_mₑ": {"along a": 4.2, "along c": 24, "along b": "over 50"}, "hole_density_of_states_mass_mₑ": 18, "effective_density_of_valence_states_at_300_K_per_cm3": 1.8e+21, "valence_top_at": "zone-boundary point k = (0.5, 0.5, 0)", "distance_to_the_next_valence_band_eV": 0.0}, "ground_state": {"method": "r²SCAN", "program": "dft", "energy_above_hull_meV_per_atom": 44, "magnetic_order": "none"}, "notes_on_the_results": {"notes": ["The valence band comes within 0.02 eV of its top at Γ too.", "Holes, whose edge lies at the zone-boundary point k = (0.5, 0.5, 0): 4.15 mₑ along a, 23.9 along c and 710 along b, with a harmonic mean of 10.6. Their band comes within 0.02 eV of that edge at Γ, where the gap counts as direct. Their density-of-states mass, with all bands and valleys, is 17.6 mₑ. At the edge's own wavevector, the next band lies 0.01 eV lower. Among the states within 0.1 eV of the edge, that vertical distance falls to zero.", "HSE06 puts the valence top near k = (0.5, 0, 0), so the holes' masses may differ from these."]}, "run_times": {"this_property": ["r²SCAN single point with band energies, 6 runs (58 atoms, 16 k-points): from 31 s (bands at 26 k-points) to 3.8 min (bands at 320 k-points) on 16 vCPUs (Intel Xeon), summing to 12 min.", "r²SCAN single point with band energies (58 atoms, 16 k-points, bands at 1 k-point): 39 s on 4 vCPUs (Intel Xeon).", "BoltzTraP2, band interpolation and Boltzmann transport (58 atoms, 8 bands, 437 irreducible k-points): 14 s on 4 vCPUs (Intel Xeon).", "Together these used 3.2 vCPU-hours."]}}